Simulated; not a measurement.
{"material": "K₀.₅Na₀.₅TaO₃/NaNbO₃ on NaNbO₃(001)", "family": "junctions of perovskite oxides", "design": {"substrate": "NaNbO3", "face": "001", "first": "K0.5Na0.5TaO3", "second": "NaNbO3"}, "junction": "K₀.₅Na₀.₅TaO₃/NaNbO₃ on NaNbO₃(001)", "structure": "perovskite", "substrate": "NaNbO₃", "face": "(001)", "method": {"program": "dft", "version": "0.2.0 for most permittivities and relaxations of superlattices", "settings": "PAW at 520 eV. Each layer is relaxed in r²SCAN as a strained bulk crystal. Its band edges are those of a dielectric-dependent hybrid, which is PBE0 with its share of exact exchange set once to the inverse of the layer's electronic permittivity in r²SCAN. r²SCAN adds the shifts from a finer k-mesh and from spin–orbit coupling. The potentials at the atoms of an r²SCAN superlattice line up the two layers, whose middles are held while the interfaces relax, and the barriers are the mean of its two interfaces'."}, "check_against_measurements": {"summary": "The barrier for holes was compared with five measured junctions (Schafranek et al., 2011; Treske et al., 2015; Baniecki et al., 2017; Kim et al., 2019; Hoffmann et al., 2026), which are too few for a verdict. Two of the five are photoemission values that their authors think 0.3 and 0.4 eV too small, and two more junctions were left out since laboratories disagree. Its mean error was 0.58 eV in a value, more than the measured values' mean size of 0.34 eV, and 0.43 eV in a change between two junctions, which beats predicting no change (0.73 eV) only through one of the five. Two barriers calculated as 1.1 eV were measured as 0.16 and 0.30 eV, and one calculated as −0.54 eV as 0.15 eV. HSE06, which hadn't been chosen beforehand, did better on the same five, with 0.37 eV in a value and 0.16 eV in a change. The barrier for electrons did worse than predicting no change, with a mean error of 1.2 eV on six junctions, whose values were derived from valence offsets and gaps, or from tunnelling fits that their authors call underestimates (Kim et al., 2017 and 2019; Cho et al., 2021). Alloys and the gaps are unchecked.", "properties": {"barrier for holes": {"bar": "missed, with too few cases, an error in a change of 0.43 eV, against a bar of 0.35 and 0.73 for predicting no change, and an error in a value of 0.58 eV, against a bar of 0.17", "least_change_taken_as_resolved": "0.75 eV"}}, "failed": {"barrier for electrons": "an error in a change of 0.83 eV, against a bar of 0.13 and 0.27 for predicting no change"}}, "warnings": "An alloy is one small ordered cell, the interfaces are undoped, and the atoms don't vibrate. Whether a layer could be grown, or would relax its strain, separate or take another structure, is untested. Each bulk layer keeps a centre of inversion, so a ferroelectric is calculated unpolarised. The superlattice's free planes can polarise. In five junctions with a titanate, barring their moves in the plane changed the r²SCAN line-up by up to 0.05 eV. Relaxed in the DFT code's r²SCAN, eleven alloys' lattice constants lay from 0.1% below to 0.8% above the interpolated ones, so an alloy's strains can be out by that much. Two B cations in equal amounts are in rock-salt order, whose gap may be far from a random alloy's. The layers share an AO plane at one interface and a BO₂ plane at the other, and the barriers are the mean of the two. Those planes leave no charge even where the cations' valences differ, so any electron gas is left out.", "definitions": "The barrier for electrons is the second layer's conduction edge less the first's, and that for holes is the first's valence edge less the second's. Of the four methods, the last is the result, and the only one that the check against measurements speaks of. The substrate only sets the lattice in the plane. Strain is positive under tension, against a lattice that in an alloy is interpolated linearly between calculated ones.", "barriers_from_the_first_layer_into_the_second_eV": {"r²SCAN": {"electrons": -0.489, "holes": 0.137}, "HSE06": {"electrons": -0.547, "holes": 0.148}, "dielectric-dependent hybrid": {"electrons": -0.614, "holes": -0.024}, "that hybrid with spin–orbit coupling": {"electrons": -0.488, "holes": -0.03}}, "calculated_alignment": "between straddling and staggered, as one barrier is under 0.1 eV", "layers": [{"material": "K₀.₅Na₀.₅TaO₃", "is_an_ordered_model_of_an_alloy": true, "strains_along_the_cell_vectors_in_the_plane_percent": [-1.35, -1.35], "principal_strains_in_the_plane_percent": [-1.35, -1.35], "strain_along_the_growth_percent": 1.58, "mean_bonds_A": {"Ta–O": 1.972}, "mean_B_O_B_angles_degrees": {"in the plane": 165.1, "across the plane": 179.8}, "electronic_permittivity_r2scan": 4.78, "share_of_exact_exchange": 0.209, "orbitals_of_the_edges_r2scan": {"valence": {"O 2p": 0.999}, "conduction": {"O 2p": 0.018, "Ta 5d": 0.982}}, "gap_eV": {"r²SCAN": 2.843, "HSE06": 3.799, "dielectric-dependent hybrid": 4.189, "that hybrid with spin–orbit coupling": 4.049}, "structure_before_relaxing_A": {"symbols": ["O", "O", "O", "O", "O", "O", "O", "O", "O", "O", "O", "O", "Ta", "Ta", "Ta", "Ta", "K", "Na", "K", "Na"], "cell": [[5.492, 0.0, 0.0], [0.0, 5.492, 0.0], [0.0, 0.0, 7.937334]], "positions": [[1.2357, 1.5103, -0.198432], [3.9817, 1.2357, 0.198432], [1.5103, 4.2563, -0.198432], [4.2563, 3.9817, 0.198432], [0.274603, 0.0, 1.984334], [2.471397, 2.746, 1.984334], [1.5103, 1.2357, 4.167099], [4.2563, 1.5103, 3.770236], [1.2357, 3.9817, 4.167099], [3.9817, 4.2563, 3.770236], [-0.274603, 0.0, 5.953001], [3.020603, 2.746, 5.953001], [0.0, 0.0, 0.0], [2.746, 2.746, 0.0], [0.0, 0.0, 3.968667], [2.746, 2.746, 3.968667], [2.746, 0.0, 1.984334], [0.0, 2.746, 1.984334], [2.746, 0.0, 5.953001], [0.0, 2.746, 5.953001]]}, "structure_after_relaxing_A": {"symbols": ["O", "O", "O", "O", "O", "O", "O", "O", "O", "O", "O", "O", "Ta", "Ta", "Ta", "Ta", "K", "Na", "K", "Na"], "cell": [[5.492, 0.0, 0.0], [0.0, 5.492, 0.0], [0.0, -0.000286, 7.997065]], "positions": [[1.178138, 1.567581, 7.994528], [3.953958, 1.207961, 0.001874], [1.538042, 4.283753, 7.995192], [4.313862, 3.924133, 0.002537], [0.002494, -7.2e-05, 1.999266], [2.742148, 2.745928, 1.999266], [1.538042, 1.207818, 4.000406], [4.313862, 1.567724, 3.995995], [1.178138, 3.92399, 4.00107], [3.953958, 4.283896, 3.996659], [5.489506, -0.000215, 5.997799], [2.749852, 2.745785, 5.997799], [0.0, -0.0, -0.0], [2.746, 2.746, -0.0], [0.0, -0.000143, 3.998533], [2.746, 2.745857, 3.998533], [2.746053, -7.2e-05, 1.999266], [0.001206, 2.745928, 1.999266], [2.745947, -0.000215, 5.997799], [-0.001206, 2.745785, 5.997799]]}}, {"material": "NaNbO₃", "is_an_ordered_model_of_an_alloy": false, "strains_along_the_cell_vectors_in_the_plane_percent": [0.0, 0.0], "principal_strains_in_the_plane_percent": [0.0, 0.0], "strain_along_the_growth_percent": 0.15, "mean_bonds_A": {"Nb–O": 1.984}, "mean_B_O_B_angles_degrees": {"in the plane": 156.2, "across the plane": 157.5}, "electronic_permittivity_r2scan": 5.57, "share_of_exact_exchange": 0.18, "orbitals_of_the_edges_r2scan": {"valence": {"O 2p": 0.995}, "conduction": {"O 2p": 0.02, "Nb 4d": 0.98}}, "gap_eV": {"r²SCAN": 2.491, "HSE06": 3.401, "dielectric-dependent hybrid": 3.551, "that hybrid with spin–orbit coupling": 3.531}, "structure_before_relaxing_A": {"symbols": ["O", "O", "O", "O", "O", "O", "O", "O", "O", "O", "O", "O", "Nb", "Nb", "Nb", "Nb", "Na", "Na", "Na", "Na"], "cell": [[5.492, 0.0, 0.0], [0.0, 5.492, 0.0], [0.0, 0.0, 7.767]], "positions": [[1.2357, 1.5103, -0.194172], [3.9817, 1.2357, 0.194172], [1.5103, 4.2563, -0.194172], [4.2563, 3.9817, 0.194172], [0.274605, 0.0, 1.94175], [2.471395, 2.746, 1.94175], [1.2357, 1.5103, 4.077672], [3.9817, 1.2357, 3.689328], [1.5103, 4.2563, 4.077672], [4.2563, 3.9817, 3.689328], [-0.274605, 0.0, 5.82525], [3.020605, 2.746, 5.82525], [0.0, 0.0, 0.0], [2.746, 2.746, 0.0], [0.0, 0.0, 3.8835], [2.746, 2.746, 3.8835], [2.746, 0.0, 1.94175], [0.0, 2.746, 1.94175], [2.746, 0.0, 5.82525], [0.0, 2.746, 5.82525]]}, "structure_after_relaxing_A": {"symbols": ["O", "O", "O", "O", "O", "O", "O", "O", "O", "O", "O", "O", "Nb", "Nb", "Nb", "Nb", "Na", "Na", "Na", "Na"], "cell": [[5.492, 0.0, 0.0], [0.0, 5.492, 0.0], [0.0, 0.0, 7.778423]], "positions": [[1.157296, 1.586219, 7.504039], [3.903296, 1.159781, 0.274384], [1.588704, 4.332219, 7.504039], [4.334704, 3.905781, 0.274384], [0.378825, 0.0788, 1.944606], [2.367175, 2.8248, 1.944606], [1.157296, 1.586219, 4.163596], [3.903296, 1.159781, 3.614827], [1.588704, 4.332219, 4.163596], [4.334704, 3.905781, 3.614827], [5.113175, -0.0788, 5.833817], [3.124825, 2.6672, 5.833817], [0.0, 0.0, 0.0], [2.746, 2.746, 0.0], [0.0, 0.0, 3.889212], [2.746, 2.746, 3.889212], [2.76363, -0.13795, 1.944606], [-0.01763, 2.60805, 1.944606], [2.72837, 0.13795, 5.833817], [0.01763, 2.88395, 5.833817]]}}], "superlattice": {"thicknesses_A": {"K₀.₅Na₀.₅TaO₃": 22.0, "NaNbO₃": 25.3}, "atoms_held": [1, 3, 6, 8, 11, 14, 17, 20, 23, 26, 29, 31, 34, 36, 39, 42, 45, 48, 51, 53, 56, 59, 63, 66, 70, 73, 76, 79, 82, 85, 89, 92, 95, 98, 102, 105, 108, 111, 115, 118], "structure_before_relaxing_A": {"symbols": ["O", "O", "O", "O", "O", "O", "O", "O", "O", "O", "O", "O", "O", "O", "O", "O", "O", "O", "O", "O", "O", "O", "O", "O", "O", "O", "O", "O", "O", "O", "O", "O", "O", "Ta", "Ta", "Ta", "Ta", "Ta", "Ta", "Ta", "Ta", "Ta", "Ta", "Ta", "K", "K", "K", "Na", "Na", "Na", "K", "K", "Na", "Na", "Na", "O", "O", "O", "O", "O", "O", "O", "O", "O", "O", "O", "O", "O", "O", "O", "O", "O", "O", "O", "O", "O", "O", "O", "O", "O", "O", "O", "O", "O", "O", "O", "O", "O", "O", "O", "O", "O", "O", "O", "Nb", "Nb", "Nb", "Nb", "Nb", "Nb", "Nb", "Nb", "Nb", "Nb", "Nb", "Nb", "Nb", "Na", "Na", "Na", "Na", "Na", "Na", "Na", "Na", "Na", "Na", "Na", "Na", "Na"], "cell": [[5.492, 0.0, 0.0], [0.0, 5.492, 0.0], [0.0, -0.000787, 47.271804]], "positions": [[1.178138, 1.567081, 47.269266], [1.178138, 1.567581, 7.994528], [1.178138, 1.567295, 15.991593], [3.953958, 1.207675, 7.998939], [3.953958, 1.207389, 15.996004], [1.538042, 4.283253, 47.26993], [1.538042, 4.283753, 7.995192], [1.538042, 4.283467, 15.992257], [4.313862, 3.923847, 7.999602], [4.313862, 3.923561, 15.996667], [0.002494, 5.491928, 1.999266], [0.002494, 5.491642, 9.996331], [0.002494, 5.491356, 17.993396], [2.742148, 2.745928, 1.999266], [2.742148, 2.745642, 9.996331], [2.742148, 2.745356, 17.993396], [1.538042, 1.207818, 4.000406], [1.538042, 1.207532, 11.997471], [1.538042, 1.207246, 19.994536], [4.313862, 1.567724, 3.995995], [4.313862, 1.567438, 11.99306], [4.313862, 1.567152, 19.990125], [1.178138, 3.92399, 4.00107], [1.178138, 3.923704, 11.998135], [1.178138, 3.923418, 19.9952], [3.953958, 4.283896, 3.996659], [3.953958, 4.28361, 11.993724], [3.953958, 4.283324, 19.990789], [5.489506, 5.491785, 5.997799], [5.489506, 5.491499, 13.994864], [2.749852, 2.745785, 5.997799], [2.749852, 2.745499, 13.994864], [2.749852, 2.745213, 21.991929], [-0.0, 0.0, -0.0], [-0.0, 5.491714, 7.997065], [-0.0, 5.491428, 15.99413], [2.746, 2.745714, 7.997065], [2.746, 2.745428, 15.99413], [-0.0, 5.491857, 3.998533], [-0.0, 5.491571, 11.995598], [-0.0, 5.491285, 19.992663], [2.746, 2.745857, 3.998533], [2.746, 2.745571, 11.995598], [2.746, 2.745285, 19.992663], [2.746053, 5.491928, 1.999266], [2.746053, 5.491642, 9.996331], [2.746053, 5.491356, 17.993396], [0.001206, 2.745928, 1.999266], [0.001206, 2.745642, 9.996331], [0.001206, 2.745356, 17.993396], [2.745947, 5.491785, 5.997799], [2.745947, 5.491499, 13.994864], [5.490794, 2.745785, 5.997799], [5.490794, 2.745499, 13.994864], [5.490794, 2.745213, 21.991929], [1.157296, 1.585432, 23.66215], [1.157296, 1.585432, 31.440573], [1.157296, 1.585432, 39.218996], [3.903296, 1.158994, 24.210918], [3.903296, 1.158994, 31.989341], [3.903296, 1.158994, 39.767764], [3.903296, 1.159781, 0.274384], [1.588704, 4.331432, 23.66215], [1.588704, 4.331432, 31.440573], [1.588704, 4.331432, 39.218996], [4.334704, 3.904994, 24.210918], [4.334704, 3.904995, 31.989341], [4.334704, 3.904994, 39.767764], [4.334704, 3.905781, 0.274384], [0.378825, 0.078013, 25.88114], [0.378825, 0.078013, 33.659563], [0.378825, 0.078013, 41.437986], [2.367175, 2.824014, 25.88114], [2.367175, 2.824014, 33.659563], [2.367175, 2.824014, 41.437986], [1.157296, 1.585432, 28.10013], [1.157296, 1.585432, 35.878553], [1.157296, 1.585432, 43.656976], [3.903296, 1.158994, 27.551361], [3.903296, 1.158994, 35.329784], [3.903296, 1.158994, 43.108207], [1.588704, 4.331432, 28.10013], [1.588704, 4.331432, 35.878553], [1.588704, 4.331432, 43.656976], [4.334704, 3.904995, 27.551361], [4.334704, 3.904995, 35.329784], [4.334704, 3.904995, 43.108207], [5.113175, 5.412414, 21.991928], [5.113175, 5.412414, 29.770351], [5.113175, 5.412414, 37.548774], [5.113175, 5.412414, 45.327197], [3.124825, 2.666414, 29.770351], [3.124825, 2.666414, 37.548774], [3.124825, 2.666414, 45.327197], [-0.0, 5.491214, 23.936534], [-0.0, 5.491214, 31.714957], [-0.0, 5.491214, 39.49338], [2.746, 2.745214, 23.936534], [2.746, 2.745214, 31.714957], [2.746, 2.745214, 39.49338], [2.746, 2.746, -0.0], [-0.0, 5.491214, 27.825746], [-0.0, 5.491214, 35.604169], [-0.0, 5.491214, 43.382592], [2.746, 2.745214, 27.825746], [2.746, 2.745214, 35.604169], [2.746, 2.745214, 43.382592], [2.76363, 5.353264, 25.88114], [2.76363, 5.353264, 33.659563], [2.76363, 5.353264, 41.437986], [5.47437, 2.607264, 25.88114], [5.47437, 2.607264, 33.659563], [5.47437, 2.607264, 41.437986], [2.72837, 0.137163, 21.991928], [2.72837, 0.137163, 29.770351], [2.72837, 0.137163, 37.548774], [2.72837, 0.137163, 45.327197], [0.01763, 2.883164, 29.770351], [0.01763, 2.883164, 37.548774], [0.01763, 2.883164, 45.327197]]}, "structure_after_relaxing_A": {"symbols": ["O", "O", "O", "O", "O", "O", "O", "O", "O", "O", "O", "O", "O", "O", "O", "O", "O", "O", "O", "O", "O", "O", "O", "O", "O", "O", "O", "O", "O", "O", "O", "O", "O", "Ta", "Ta", "Ta", "Ta", "Ta", "Ta", "Ta", "Ta", "Ta", "Ta", "Ta", "K", "K", "K", "Na", "Na", "Na", "K", "K", "Na", "Na", "Na", "O", "O", "O", "O", "O", "O", "O", "O", "O", "O", "O", "O", "O", "O", "O", "O", "O", "O", "O", "O", "O", "O", "O", "O", "O", "O", "O", "O", "O", "O", "O", "O", "O", "O", "O", "O", "O", "O", "O", "Nb", "Nb", "Nb", "Nb", "Nb", "Nb", "Nb", "Nb", "Nb", "Nb", "Nb", "Nb", "Nb", "Na", "Na", "Na", "Na", "Na", "Na", "Na", "Na", "Na", "Na", "Na", "Na", "Na"], "cell": [[5.492, 0.0, 0.0], [0.0, 5.492, 0.0], [0.0, -0.000787, 47.271804]], "positions": [[1.180579, 1.556258, 47.146428], [1.178138, 1.567581, 7.994528], [1.172047, 1.564537, 15.973544], [3.953958, 1.207675, 7.998939], [3.957615, 1.214375, 16.02552], [1.600898, 4.310112, 47.125052], [1.538042, 4.283753, 7.995192], [1.534619, 4.282496, 15.960747], [4.313862, 3.923847, 7.999602], [4.299946, 3.928222, 16.021281], [0.079518, 5.53212, 2.00841], [0.002494, 5.491642, 9.996331], [0.066919, 5.438448, 17.995216], [2.609133, 2.727119, 2.011992], [2.742148, 2.745642, 9.996331], [2.634844, 2.749788, 17.996416], [1.531682, 1.205, 4.051986], [1.538042, 1.207532, 11.997471], [1.607361, 1.141272, 20.141025], [4.296803, 1.555676, 3.964303], [4.313862, 1.567438, 11.99306], [4.37641, 1.611541, 19.81728], [1.171452, 3.923092, 4.043015], [1.178138, 3.923704, 11.998135], [1.166443, 3.893837, 20.107979], [3.95911, 4.269434, 3.962512], [3.953958, 4.28361, 11.993724], [3.916737, 4.322568, 19.973438], [5.467916, 5.498207, 6.001291], [5.489506, 5.491499, 13.994864], [2.770109, 2.748306, 6.001893], [2.749852, 2.745499, 13.994864], [2.989087, 2.697466, 21.960054], [0.005226, 0.01814, 0.010927], [0.0, 5.491714, 7.997065], [0.005045, 5.49177, 15.996317], [2.746, 2.745714, 7.997065], [2.739529, 2.747387, 15.995379], [0.00471, 5.489214, 4.00449], [0.0, 5.491571, 11.995598], [0.002796, 5.496999, 19.997046], [2.739559, 2.740775, 4.003791], [2.746, 2.745571, 11.995598], [2.764564, 2.739958, 19.99436], [2.748752, 5.483261, 2.007696], [2.746053, 5.491642, 9.996331], [2.752309, 5.498431, 17.994622], [0.052416, 2.722026, 2.047513], [0.001206, 2.745642, 9.996331], [0.029995, 2.781924, 17.969554], [2.749025, 5.48354, 6.000867], [2.745947, 5.491499, 13.994864], [5.484537, 2.736778, 6.005187], [5.490794, 2.745499, 13.994864], [5.443086, 2.695496, 21.913267], [1.089047, 1.693747, 23.747439], [1.157296, 1.585432, 31.440573], [1.139532, 1.580055, 39.20756], [3.86681, 1.164885, 24.152037], [3.903296, 1.158994, 31.989341], [3.865782, 1.107024, 39.74988], [3.911291, 1.135583, 0.038704], [1.656338, 4.429525, 23.692621], [1.588704, 4.331432, 31.440573], [1.601304, 4.321864, 39.231334], [4.37535, 3.915852, 24.100111], [4.334704, 3.904995, 31.989341], [4.365709, 3.85802, 39.768815], [4.391228, 3.845433, 0.223466], [0.340262, 0.071382, 25.872219], [0.378825, 0.078013, 33.659563], [0.355488, 0.116482, 41.433076], [2.425705, 2.865804, 25.875435], [2.367175, 2.824014, 33.659563], [2.39034, 2.796648, 41.434719], [1.13938, 1.59663, 28.077673], [1.157296, 1.585432, 35.878553], [1.115648, 1.650863, 43.650523], [3.867865, 1.113774, 27.553561], [3.903296, 1.158994, 35.329784], [3.8858, 1.155478, 43.181907], [1.623843, 4.346017, 28.098348], [1.588704, 4.331432, 35.878553], [1.663632, 4.409494, 43.566833], [4.390545, 3.85499, 27.573808], [4.334704, 3.904995, 35.329784], [4.376416, 3.899569, 43.112641], [5.25788, 5.558321, 21.958252], [5.120098, 5.406076, 29.768116], [5.113175, 5.412414, 37.548774], [5.235572, 5.364735, 45.332253], [3.123187, 2.649969, 29.770284], [3.124825, 2.666414, 37.548774], [3.037505, 2.773043, 45.327798], [0.050672, 5.394517, 23.92162], [0.0, 5.491214, 31.714957], [-0.019294, 5.59874, 39.484931], [2.715305, 2.640623, 23.925831], [2.746, 2.745214, 31.714957], [2.77928, 2.845727, 39.489594], [2.793394, 2.77555, 0.015111], [-0.03091, 5.615355, 27.825964], [0.0, 5.491214, 35.604169], [0.035572, 5.370429, 43.369457], [2.779941, 2.874445, 27.828742], [2.746, 2.745214, 35.604169], [2.707232, 2.635643, 43.379307], [2.745983, 5.369416, 25.842268], [2.76363, 5.353264, 33.659563], [2.756568, 5.355103, 41.467892], [5.498913, 2.635038, 25.837411], [5.47437, 2.607264, 33.659563], [5.49175, 2.593027, 41.458975], [2.822721, -0.032249, 21.932542], [2.714837, 0.194565, 29.768488], [2.72837, 0.137163, 37.548774], [2.793458, 0.02995, 45.341884], [0.034149, 2.937855, 29.761639], [0.01763, 2.883164, 37.548774], [-0.025865, 2.793122, 45.393792]]}}, "run_times": ["r²SCAN relaxation of a strained layer in the DFT code, 4 runs (20 atoms): 21 to 47 s each on 16 vCPUs (AMD EPYC, Intel Xeon).", "r²SCAN bands and permittivity of a strained layer in the DFT code, 2 runs (20 atoms): 62 to 93 s each on 16 vCPUs (AMD EPYC, Intel Xeon).", "r²SCAN, HSE06, dielectric-dependent hybrid and spin–orbit levels of a strained layer in the DFT code, 2 runs (20 atoms): 86 to 107 s each on 16 vCPUs (AMD EPYC).", "r²SCAN relaxation of the superlattice (120 atoms): 390 s on 16 vCPUs (Intel Xeon)."]}